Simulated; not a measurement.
{"formula": "MoO2Cl2", "space_group": "Pmm2", "property": "one free layer's structure and bands, and the energy to peel it off the crystal", "method": {"name": "r²SCAN+rVV10, with HSE06 for the gap that is marked so", "program": "dft", "known_error": "In our tests its exfoliation energies lay within the wide scatter of measurements for three crystals and 35% under the one measurement for a fourth, the gaps of 11 monolayers were on average a fifth narrower than tunnelling spectra give on a substrate (which itself narrows them), and the ionisation energies of three dichalcogenides were within 0.15 eV of the usual values on a substrate, so that with the narrow gaps their affinities came out 0.4 to 0.6 eV too large, while wide-gap BN's ionisation energy was 1.5 eV too small. Those tests were all without HSE06."}, "notes": ["X lies along the layer's a, and Y along its b.", "The layer's values leave out spin–orbit coupling.", "The shortest contact between the crystal's layers is Cl–Cl.", "The layer was relaxed with about 14 Å of vacuum between its images, keeping its symmetry, and wasn't tested for distortions or unstable vibrations. Its cell is converged to about 0.3% by its stress, with any steps made between relaxations in fixed cells.", "The space group and the ground state are the bulk crystal's, as are the sizes of the errors in the later notes, though their warnings about the method hold for the layer too.", "The remaining notes are on the crystal's structure and ground state.", "The crystal lies 40 meV per atom above another structure of this formula, one built by analogy with a form of MoO₂Br₂, in space group Cc.", "The gap in r²SCAN+rVV10 is typically 20 to 30% too narrow, by our tests."], "caution": "Some of these results are doubtful; see the notes after them.", "values": {"exfoliation_energy_meV_per_Å2": 5.6, "exfoliation_energy_meV_per_atom": 17, "exfoliation_energy_from_a_better_stacking_meV_per_Å2": 11.4, "layer_band_gap_eV": 1.84, "layer_gap_is_direct": null, "layer_least_direct_gap_eV": 1.86, "layer_least_direct_gap_at": "Y", "layer_band_gap_hse06_eV": 2.44, "layer_ionisation_energy_eV": 8.29, "layer_electron_affinity_eV": 6.44, "layer_magnetic_order": "none", "layer_thickness_between_outermost_nuclei_Å": 4.53, "layer_strain_when_freed_percent": {"least": 0.0, "greatest": 0.2}, "layer_spacing_in_the_crystal_Å": 7.97, "shortest_contact_between_layers_Å": 3.44}, "structure": {"free_layer": {"layer_group_in_its_standard_setting": "pm2m", "cell": {"a": 3.707, "b": 4.025, "gamma": 90.0}, "columns": ["element", "x", "y", "height_Å"], "atoms": [["Mo", 0.0, 0.2108, 0.0], ["O", 0.0, 0.79, 0.0], ["O", 0.5, 0.2849, 0.0], ["Cl", 0.0, 0.3119, -2.264], ["Cl", 0.0, 0.3119, 2.264]], "relaxed_in": "r²SCAN+rVV10"}, "bulk_crystal": {"cell": {"a": 3.706, "b": 7.973, "c": 4.017}, "sites": [["Mo", "1a", 0, 0, 0], ["O", "1a", 0, 0, 0.4217], ["O", "1c", 0.5, 0, 0.9257], ["Cl", "2g", 0, 0.2841, 0.8987]], "relaxed_in": "r²SCAN+rVV10", "starting_structure": "a calculated one from the Alexandria database"}}, "ground_state": {"method": "r²SCAN+rVV10", "program": "dft", "energy_above_hull_meV_per_atom": 40, "magnetic_order": "none"}, "notes_on_the_results": {"notes": ["By an estimate from runs of rigid layers, the crystal would gain 5.8 meV/Å² by sliding its layers to another stacking.", "The layer's gap comes out indirect, with its valence top at Y and its conduction bottom at Γ, but by under 0.1 eV, too little for the method to settle.", "In HSE06, by the DFT code, at the same positions and without spin–orbit coupling, the layer's gap is 2.44 eV, direct or nearly so. The crystal's gap in HSE06 is 2.34 eV."]}, "run_times": {"this_property": ["r²SCAN+rVV10 single point, 24 runs (5 atoms): from 6 s to 16 s (both of those: 144 k-points) on 4 vCPUs, summing to 4.0 min.", "r²SCAN+rVV10 relaxation in a fixed cell, 4 runs (5 atoms, 36 k-points, cell with vacuum): from 12 s (3 steps) to 18 s (6 steps) on 4 vCPUs (Intel Xeon), summing to 61 s.", "r²SCAN+rVV10 single point with band energies, 2 runs (5 atoms, 36 k-points, cell with vacuum): 15 s (bands at 41 k-points) and 19 s (bands at 61 k-points) on 4 vCPUs (Intel Xeon).", "HSE06 single point with band energies, 2 runs (5 atoms): 8 s (72 k-points, bands at 4 k-points) and 9 s (30 k-points, bands at 8 k-points) on 16 vCPUs (AMD EPYC).", "Together these used 27 vCPU-minutes."]}}